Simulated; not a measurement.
{"material": "A free film of polar orthorhombic (Pca2₁) Hf0.5Zr0.5O2 with (111) faces, 5 layers of cations thick, at its crystal's own lattice, with 1 × (Cl⁻ added on the polarisation's positive face and H⁺ added on its negative one) in the cell", "series": ["A free film of polar orthorhombic (Pca2₁) Hf0.5Zr0.5O2 with (111) faces, 5 layers of cations thick, at its crystal's own lattice. What changes is what cancels the polarisation's bound charge.", "A free film of a compound in the phase polar orthorhombic (Pca2₁) with (111) faces, 5 layers of cations thick, at its crystal's own lattice, with 1 × (Cl⁻ added on the polarisation's positive face and H⁺ added on its negative one) in the cell. What changes is the compound."], "method": "Plane-wave PAW DFT in VASP 6.6.1, with static nuclei and a 600 eV cutoff, on a neutral periodic film of Zr10Hf10O40HCl with 14 Å of vacuum and a dipole correction. It was cut from the crystal's r²SCAN+rVV10 structure (indexed on a cell of 5.248, 5.039 and 5.061 Å at 90.0°, 90.2° and 90.0°), with a face of 7.142 × 7.275 Å at 60.9°. Hf and Zr fill alternate planes, which cross the film. Energies are on a 1×2 k-mesh that is shifted off Γ. Levels are on a 2×2 one with Γ, which can miss a band's edge, and so are HSE06's energies, as differences from r²SCAN+rVV10's. One-shot HSE06 is HSE06's energy and levels on r²SCAN+rVV10's orbitals, without self-consistency. There is no vibrational energy, substrate or electrode. The learned potential PET-MAD, with an electrostatic term of ours, relaxed 738 arrangements of a face on 1 cut of the crystal, with the inside held, and then 45 whole films. With its steps, r²SCAN+rVV10 relaxed 3 structures, and this is the lowest that keeps the phase. The others ended +0.03 and +0.23 eV from it. No larger cell was searched, and no other phase unless the film fell into it. Every atom was free, with no symmetry. The other functionals' values are single points on that structure and on its crystal's. By our own marks, a film keeps its phase if at most a twentieth of its middle layers' bonds break, as few are new, and as vectors they lie within 0.35 Å of the crystal's on average. A bond that moves by over 1.2 Å counts as broken.", "known_errors": ["We have no measured energy for this sort of ending.", "The crystals' ionisation energies in HSE06, one-shot or self-consistent, against 9 from photoemission on oxides and GaN: 7% off on average (our mark is 10%), and 3 are too large in size; the changes between them are 71% off (mark 50%), and 24 of 27 go the right way. This missed our marks.", "A search with twice the effort, from another seed, found a lower form, by over 0.02 J/m², in 3 of 34 films with an ending or moved ions that keep their phase. The largest gain was 0.09 J/m², or 8% of their mean surface energy.", "The records give the forms so found, but a film with no such start may have missed as much.", "With hydrogen on the faces, the levels depend on which of several nearly tied arrangements is lowest. In 33 of our first 94 watered films with several forms, those within 0.1 eV of each other differed by over 0.5 eV in the vacuum's step, and by up to 1.9 eV, or 30% of an ionisation energy.", "In PBEsol, Quantum ESPRESSO's energies for each area differ from VASP's by 1.1% on average, in 82 of our bare films.", "On average over the 306 of our bare Hf0.5Zr0.5O2 films that had both, one-shot HSE06 differs from self-consistent HSE06 by 0.2% in the energy for each area, +0.05 eV (+0.6%) in the ionisation energy and +0.13 eV (+2.4%) in the gap."], "thickness_at_the_crystal's_density_nm": 1.47, "r²SCAN+rVV10_phase": "Of the 53 bonds that its middle has as cut, it has broken 0, and it has made 0 new. As vectors they lie 0.03 Å from the crystal's. The coordination there is 6.8. So it keeps its phase.", "energies": {"about": "The film's energy over that of its crystal and the gases, for the area of its two faces, so it's their mean. The cell takes up 1 HCl, as free molecules at 0 K.", "surface_energy_J_per_m2": {"r²SCAN+rVV10": 1.164, "r²SCAN": 0.959, "PBEsol": 0.911, "LDA": 1.085, "one-shot HSE06": 0.884, "spread_as_percent_of_the_main_value": 24}, "the_compound's_usual_phase": "monoclinic (P2₁/c)", "the_film's_energy_over_that_phase's_crystal_and_the_gases_meV_per_cation": {"r²SCAN+rVV10": 368.4, "r²SCAN": 326.2, "PBEsol": 313.3, "LDA": 350.7, "one-shot HSE06": 316.4}, "its_own_crystal's_part_of_that_meV_per_cation": {"r²SCAN+rVV10": 38.7, "r²SCAN": 54.6, "PBEsol": 55.2, "LDA": 43.3, "one-shot HSE06": 66.1}, "energy_of_the_change_from_the_bare_film_eV": {"for": "each pair of charges", "r²SCAN+rVV10": -2.825, "r²SCAN": -2.578, "PBEsol": -2.488, "LDA": -2.862, "one-shot HSE06": -2.333, "methods_agree_on_the_sign": "yes"}}, "r²SCAN+rVV10_stress": {"about": "The film's stress beyond its crystal's, as the mean of its two faces. It's positive where a face would shrink, and x is along the cell's first axis.", "surface_stress_N_per_m": {"xx": 4.79, "yy": 2.7, "xy": -0.03}}, "r²SCAN+rVV10_polarisation": {"the_crystal's_bound_charge_by_formal_charges": "0.87 e on each face of the cell (31 μC/cm²), positive on the bottom", "opposite_charge_of_the_moved_ions_e": 1, "cations'_mean_shift_against_the_anions_along_x_y_and_the_normal_A": {"in_the_crystal": [0.204, -0.127, -0.16], "in_the_film's_middle": [0.204, -0.134, -0.178]}, "about_that_shift": "The film's is the crystal's, plus the mean change in each middle cation's offset from the centre of the 8 anions that are its nearest in the unstrained crystal. ", "that_shift_in_the_middle_along_the_crystal's_as_percent_of_it": 105}, "levels_eV": {"the_top's_vacuum_over_the_bottom's": {"r²SCAN+rVV10": -1.43, "r²SCAN": -1.44, "PBEsol": -1.36, "LDA": -1.34}, "about_the_edges": "Against the vacuum beside each face. The film's own edges are its last filled and first empty levels, wherever in the film they lie. The crystal's edges are those of the bulk, placed by the mean potential at the middle layers' cations, so they leave out surface states and confinement.", "the_film's_own_edges": {"r²SCAN+rVV10": {"top": {"ionisation_energy": 5.87, "electron_affinity": 1.89}, "bottom": {"ionisation_energy": 7.3, "electron_affinity": 3.33}, "gap": 3.98}, "one-shot HSE06": {"top": {"ionisation_energy": 6.58, "electron_affinity": 1.41}, "bottom": {"ionisation_energy": 8.01, "electron_affinity": 2.85}, "gap": 5.16}}, "the_crystal's_edges": {"r²SCAN+rVV10": {"top": {"ionisation_energy": 6.44, "electron_affinity": 1.89}, "bottom": {"ionisation_energy": 7.87, "electron_affinity": 3.32}, "gap": 4.55}, "one-shot HSE06": {"top": {"ionisation_energy": 7.18, "electron_affinity": 1.41}, "bottom": {"ionisation_energy": 8.62, "electron_affinity": 2.84}, "gap": 5.78}}, "change_in_the_crystal's_ionisation_energy_from_the_bare_film_as_the_faces'_mean": {"r²SCAN+rVV10": -0.16, "one-shot HSE06": -0.16, "methods_agree_on_the_sign": "yes"}}, "r²SCAN+rVV10_structure": {"about": "Coordinations are Hoppe's effective ones, with their weighted bond lengths. An anion's charge is Bader's, with its hydrogens'. A face's anions are those down to 1.2 Å under its outer layer of cations.", "space_group_within_0.05_A": "P1", "its_cut_leaves_two_like_faces": false, "the_crystal": {"coordination": 6.8, "bond_A": 2.139, "bader_charge_e": 2.67, "anions": ["4 O on 3 cations at 2.11 Å, -1.33 e", "4 O on 4 cations at 2.18 Å, -1.35 e"]}, "layers_of_cations_from_the_top": {"coordination": [5.9, 6.8, 6.8, 6.7, 6.0], "bond_A": [2.119, 2.139, 2.14, 2.139, 2.157], "bader_charge_e": [2.65, 2.68, 2.67, 2.67, 2.64]}, "spacings_between_them_A": [2.937, 2.951, 2.944, 2.952], "their_changes_from_the_crystal's_percent": [-0.4, 0.1, -0.2, 0.1], "each_face's_anions_and_any_foreign_ones_inside": {"top": ["1 O on 2 cations at 2.00 Å, -1.27 e", "4 O on 3 cations at 2.15 Å, -1.34 e", "2 O on 4 cations at 2.18 Å, -1.33 e", "1 OH on 2 cations at 2.20 Å, -0.71 e"], "bottom": ["1 Cl on 2 cations at 2.70 Å, -0.70 e", "1 O on 2 cations at 2.00 Å, -1.25 e", "4 O on 3 cations at 2.17 Å, -1.33 e", "2 O on 4 cations at 2.18 Å, -1.34 e"]}, "cell_A": [[7.142, 0.0, 0.0], [3.541, 6.355, 0.0], [0.0, 0.0, 29.8]], "fractional_positions": {"H": "0.2842 0.3124 0.7653", "O": "0.2417 0.2660 0.7390; 0.7349 0.9714 0.7270; 0.3075 0.8622 0.7198; 0.7946 0.3343 0.7175; 0.1369 0.6438 0.7030; 0.6703 0.6851 0.6770; 0.1308 0.1819 0.6655; 0.5041 0.2733 0.6636; 0.9278 0.9547 0.6379; 0.3972 0.6529 0.6275; 0.9861 0.5433 0.6238; 0.4744 0.9921 0.6195; 0.7979 0.3399 0.6022; 0.3300 0.3615 0.5777; 0.7934 0.8604 0.5677; 0.1739 0.9509 0.5640; 0.5826 0.6378 0.5383; 0.0498 0.3445 0.5292; 0.6473 0.2255 0.5258; 0.1340 0.6759 0.5201; 0.4566 0.0230 0.5038; 0.9914 0.0433 0.4792; 0.4520 0.5390 0.4680; 0.8262 0.6400 0.4646; 0.2395 0.3183 0.4395; 0.7050 0.0329 0.4317; 0.3114 0.9068 0.4269; 0.7938 0.3602 0.4209; 0.1154 0.7061 0.4070; 0.6521 0.7271 0.3784; 0.1101 0.2217 0.3691; 0.4842 0.3232 0.3650; 0.8809 0.0029 0.3443; 0.3480 0.7293 0.3342; 0.9766 0.5867 0.3273; 0.4483 0.0434 0.3225; 0.7600 0.4051 0.3028; 0.3127 0.3944 0.2764; 0.0709 0.0497 0.2715; 0.7755 0.8971 0.2711", "Hf": "0.9816 0.9978 0.7013; 0.9849 0.4701 0.6935; 0.6636 0.6749 0.6011; 0.6472 0.1638 0.5994; 0.3244 0.3537 0.5027; 0.3122 0.8417 0.4986; 0.9829 0.0362 0.4044; 0.9712 0.5273 0.4001; 0.6473 0.7274 0.3055; 0.6316 0.2023 0.3013", "Zr": "0.4741 0.0165 0.6939; 0.4705 0.5465 0.6924; 0.1431 0.2118 0.5951; 0.1302 0.7042 0.5913; 0.8001 0.8984 0.4967; 0.7899 0.3865 0.4927; 0.4575 0.5823 0.3967; 0.4517 0.0701 0.3944; 0.1224 0.2654 0.3010; 0.1113 0.7683 0.2916", "Cl": "0.4618 0.7107 0.2347"}}, "run_times": ["a crystal's r²SCAN+rVV10 relaxation in VASP, with steps from PET-MAD, 2 runs (12 atoms): 255 to 281 s each on 16 vCPUs (AMD EPYC, Intel Xeon).", "a search of the faces with the learned potential PET-MAD, 5 runs (60 to 62 atoms): 336 to 589 s each on 16 vCPUs (AMD EPYC, Intel Xeon).", "a film's r²SCAN+rVV10 relaxation in VASP, with steps from PET-MAD, 6 runs (60 to 62 atoms): 708 to 1,900 s each on 16 vCPUs (AMD EPYC).", "relaxations with the learned potential PET-MAD, 2 runs (60 to 62 atoms): 45 to 122 s each on 8 vCPUs (Intel Xeon).", "a film's single points in VASP, in r²SCAN+rVV10, r²SCAN, PBEsol and the LDA, with Bader's charges by critic2, 2 runs (60 to 62 atoms): 1,083 to 1,193 s each on 16 vCPUs (AMD EPYC, Intel Xeon).", "a film's one-shot HSE06 single point in VASP, after one in r²SCAN+rVV10, 2 runs (60 to 62 atoms): 1,183 to 1,435 s each on 16 vCPUs (AMD EPYC, Intel Xeon).", "a crystal's single points in VASP, in r²SCAN+rVV10, r²SCAN, PBEsol and the LDA, with Bader's charges by critic2 (12 atoms): 248 s on 8 vCPUs (AMD EPYC).", "a crystal's one-shot HSE06 single point in VASP, after one in r²SCAN+rVV10, 3 runs (12 atoms): 174 to 248 s each on 8 vCPUs (AMD EPYC).", "a crystal's single points in VASP, in r²SCAN+rVV10, r²SCAN, PBEsol and the LDA, with Bader's charges by critic2, 2 runs (12 atoms): 169 to 322 s each on 16 vCPUs (AMD EPYC).", "a molecule's r²SCAN+rVV10 relaxation in VASP, and its single points in the other functionals (2 atoms): 239 s on 16 vCPUs (AMD EPYC)."]}